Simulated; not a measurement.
{"material": "amorphous Lu₀.₇Sn₀.₃O₁.₆₅ on GaN", "family": "amorphous insulators on GaN and silicon carbide", "design": {"channel": "GaN", "host": "Lu", "guest": "Sn", "share": 0.3, "nitrogen": 0}, "what": "one periodic stack of partly crystallised Lu₀.₇Sn₀.₃O₁.₆₅ and GaN(0001), with two interfaces", "formula": "Ga120Lu28Sn12H18N120O75", "method": "Quenched from the melt with the learned potential PET-MAD, and partly relaxed in r²SCAN with the channel's inner planes held. The barriers use this stack's line-up, HSE06 edges for the channel, and dielectric-dependent PBE0 edges for the vibrating glass. The channel is two mirrored halves, whose backs are capped with hydrogen and face each other across a gap.", "check_against_measurements": {"summary": "Barriers for holes were compared with 18 photoemission values from three groups, mostly of simple oxides on GaN. A change of insulator within one group's values was 0.63 eV off, against 1.03 eV for predicting no change, but among the metal oxides alone it was hardly better than predicting no change. Barriers for electrons failed the same check (1.6 eV off, no better than no change), and oxynitrides, the interface's own dipole and the other properties are unchecked.", "properties": {"barrier for holes": {"bar": "missed, with an error in a change of 0.63 eV, where 0.5 was allowed and predicting no change gives 1.03", "least_change_taken_as_resolved": "0.65 eV"}}, "failed": {"barrier for electrons": "an error in a change of 1.63 eV, against a bar of 0.50 and 1.60 for predicting no change"}}, "known_limit": "Against 12 measured cases on GaN and SiC, ten of this method's conduction edges were within about 0.8 eV, as often high as low. MgO's was about 3 eV too low, and that of an oxide of Al and Ti 1.5 eV too high. So a change in the barrier for electrons between insulators was no better than predicting none.", "caveats": ["By our own rule, a cell is partly crystallised if its cations' strongest Bragg peak is over half a perfect crystal's. Glassy ones have 0.15 to 0.4 of it, and some lie between.", "The hybrid's gaps of these glasses can miss those of real films by about 2 eV either way. Silica's is 9.9 eV against a measured 8.9 (Afanas'ev and Stesmans, 2000), and MgO's barriers on GaN are 2.3 eV for holes and 0.1 for electrons, against a measured 1.2 and 2.8 (Supardan and colleagues, 2019)."], "quench_ps": 13.8, "partly_crystallised": true, "strongest_bragg_peak_of_the_cations": 0.526, "barriers_ev": {"electrons": 0.086, "holes": 1.303}, "r2scan_gap_at_one_k_point_ev": 2.139, "largest_force_left_ev_angstrom": 0.097, "structure_from_learned_potential": {"lattice_angstrom": [[9.567, 5.524, 0.0], [-9.567, 5.524, 0.0], [0.0, 0.0, 44.947]], "sites_fractional": [["Ga", 0.0045, 0.5059, 0.6248], ["Ga", 0.169, 0.8373, 0.6205], ["Ga", 0.0038, 0.0087, 0.6228], ["Ga", 0.1663, 0.3389, 0.6256], ["Ga", 0.3368, 0.6759, 0.624], ["Ga", 0.3388, 0.1763, 0.6227], ["Ga", 0.5027, 0.5109, 0.6262], ["Ga", 0.669, 0.845, 0.6236], ["Ga", 0.5038, 0.0075, 0.6228], ["Ga", 0.6737, 0.3443, 0.6248], ["Ga", 0.8364, 0.6746, 0.6232], ["Ga", 0.8359, 0.173, 0.6233], ["N", 0.1678, 0.6679, 0.6088], ["N", 0.3373, 0.0082, 0.6092], ["N", 0.1708, 0.1764, 0.6095], ["N", 0.3341, 0.5048, 0.6112], ["N", 0.5023, 0.8405, 0.6088], ["N", 0.5078, 0.3461, 0.6104], ["N", 0.669, 0.6753, 0.6107], ["N", 0.8371, 0.0081, 0.6092], ["N", 0.6703, 0.1763, 0.6101], ["N", 0.8396, 0.5088, 0.6102], ["N", 0.0011, 0.8399, 0.6089], ["N", 0.0023, 0.3391, 0.6103], ["Ga", 0.1666, 0.6657, 0.566], ["Ga", 0.3343, 0.0014, 0.5659], ["Ga", 0.1672, 0.1683, 0.5663], ["Ga", 0.3334, 0.5001, 0.5672], ["Ga", 0.5001, 0.8338, 0.566], ["Ga", 0.5017, 0.3358, 0.5668], ["Ga", 0.6664, 0.6673, 0.5668], ["Ga", 0.8337, 0.0008, 0.5661], ["Ga", 0.6672, 0.1682, 0.5664], ["Ga", 0.8344, 0.5009, 0.5666], ["Ga", 0.9996, 0.834, 0.5658], ["Ga", 0.0008, 0.3342, 0.5666], ["N", 0.0, 0.5, 0.5522], ["N", 0.1667, 0.8333, 0.5522], ["N", 0.0, 0.0, 0.5522], ["N", 0.1667, 0.3333, 0.5522], ["N", 0.3333, 0.6667, 0.5522], ["N", 0.3333, 0.1667, 0.5522], ["N", 0.5, 0.5, 0.5522], ["N", 0.6667, 0.8333, 0.5522], ["N", 0.5, 0.0, 0.5522], ["N", 0.6667, 0.3333, 0.5522], ["N", 0.8333, 0.6667, 0.5522], ["N", 0.8333, 0.1667, 0.5522], ["Ga", 0.0, 0.5, 0.5087], ["Ga", 0.1667, 0.8333, 0.5087], ["Ga", 0.0, 0.0, 0.5087], ["Ga", 0.1667, 0.3333, 0.5087], ["Ga", 0.3333, 0.6667, 0.5087], ["Ga", 0.3333, 0.1667, 0.5087], ["Ga", 0.5, 0.5, 0.5087], ["Ga", 0.6667, 0.8333, 0.5087], ["Ga", 0.5, 0.0, 0.5087], ["Ga", 0.6667, 0.3333, 0.5087], ["Ga", 0.8333, 0.6667, 0.5087], ["Ga", 0.8333, 0.1667, 0.5087], ["N", 0.1667, 0.6667, 0.4944], ["N", 0.3333, 1.0, 0.4944], ["N", 0.1667, 0.1667, 0.4944], ["N", 0.3333, 0.5, 0.4944], ["N", 0.5, 0.8333, 0.4944], ["N", 0.5, 0.3333, 0.4944], ["N", 0.6667, 0.6667, 0.4944], ["N", 0.8333, 1.0, 0.4944], ["N", 0.6667, 0.1667, 0.4944], ["N", 0.8333, 0.5, 0.4944], ["N", 0.0, 0.8333, 0.4944], ["N", 1.0, 0.3333, 0.4944], ["Ga", 0.1667, 0.6667, 0.4509], ["Ga", 0.3333, 1.0, 0.4509], ["Ga", 0.1667, 0.1667, 0.4509], ["Ga", 0.3333, 0.5, 0.4509], ["Ga", 0.5, 0.8333, 0.4509], ["Ga", 0.5, 0.3333, 0.4509], ["Ga", 0.6667, 0.6667, 0.4509], ["Ga", 0.8333, 1.0, 0.4509], ["Ga", 0.6667, 0.1667, 0.4509], ["Ga", 0.8333, 0.5, 0.4509], ["Ga", 0.0, 0.8333, 0.4509], ["Ga", 1.0, 0.3333, 0.4509], ["N", 0.0, 0.5, 0.4366], ["N", 0.1667, 0.8333, 0.4366], ["N", 0.0, 0.0, 0.4366], ["N", 0.1667, 0.3333, 0.4366], ["N", 0.3333, 0.6667, 0.4366], ["N", 0.3333, 0.1667, 0.4366], ["N", 0.5, 0.5, 0.4366], ["N", 0.6667, 0.8333, 0.4366], ["N", 0.5, 0.0, 0.4366], ["N", 0.6667, 0.3333, 0.4366], ["N", 0.8333, 0.6667, 0.4366], ["N", 0.8333, 0.1667, 0.4366], ["Ga", 0.0, 0.5, 0.3931], ["Ga", 0.1667, 0.8333, 0.3931], ["Ga", 0.0, 0.0, 0.3931], ["Ga", 0.1667, 0.3333, 0.3931], ["Ga", 0.3333, 0.6667, 0.3931], ["Ga", 0.3333, 0.1667, 0.3931], ["Ga", 0.5, 0.5, 0.3931], ["Ga", 0.6667, 0.8333, 0.3931], ["Ga", 0.5, 0.0, 0.3931], ["Ga", 0.6667, 0.3333, 0.3931], ["Ga", 0.8333, 0.6667, 0.3931], ["Ga", 0.8333, 0.1667, 0.3931], ["N", 0.1667, 0.6667, 0.3789], ["N", 0.3333, 1.0, 0.3789], ["N", 0.1667, 0.1667, 0.3789], ["N", 0.3333, 0.5, 0.3789], ["N", 0.5, 0.8333, 0.3789], ["N", 0.5, 0.3333, 0.3789], ["N", 0.6667, 0.6667, 0.3789], ["N", 0.8333, 1.0, 0.3789], ["N", 0.6667, 0.1667, 0.3789], ["N", 0.8333, 0.5, 0.3789], ["N", 0.0, 0.8333, 0.3789], ["N", 1.0, 0.3333, 0.3789], ["H", 0.3333, 1.0, 0.3562], ["H", 0.1667, 0.1667, 0.3562], ["H", 0.3333, 0.5, 0.3562], ["H", 0.5, 0.8333, 0.3562], ["H", 0.6667, 0.6667, 0.3562], ["H", 0.6667, 0.1667, 0.3562], ["H", 0.8333, 0.5, 0.3562], ["H", 0.0, 0.8333, 0.3562], ["H", 1.0, 0.3333, 0.3562], ["Ga", 0.9956, 0.4997, 0.9992], ["Ga", 0.1679, 0.8371, 0.9982], ["Ga", 0.9968, 0.0007, 0.0002], ["Ga", 0.1639, 0.3325, 0.0005], ["Ga", 0.3277, 0.6647, 0.9979], ["Ga", 0.3304, 0.1702, 0.0009], ["Ga", 0.4969, 0.5014, 0.0005], ["Ga", 0.6622, 0.8358, 0.9998], ["Ga", 0.498, 0.0018, 0.0034], ["Ga", 0.6621, 0.3299, 0.9991], ["Ga", 0.8287, 0.666, 0.9979], ["Ga", 0.8276, 0.1637, 0.0023], ["N", 0.1633, 0.6687, 0.0131], ["N", 0.3294, 0.0018, 0.0144], ["N", 0.1626, 0.166, 0.0147], ["N", 0.3291, 0.5006, 0.0142], ["N", 0.4932, 0.8304, 0.0141], ["N", 0.4967, 0.3342, 0.0146], ["N", 0.6647, 0.6696, 0.0139], ["N", 0.8308, 0.9984, 0.0151], ["N", 0.6642, 0.1676, 0.016], ["N", 0.8298, 0.5006, 0.0134], ["N", 0.9987, 0.8325, 0.0125], ["N", 0.9968, 0.3334, 0.0141], ["Ga", 0.1666, 0.6671, 0.0569], ["Ga", 0.332, 0.9999, 0.058], ["Ga", 0.1661, 0.1666, 0.058], ["Ga", 0.333, 0.5005, 0.0575], ["Ga", 0.499, 0.8318, 0.0576], ["Ga", 0.5001, 0.3336, 0.0577], ["Ga", 0.667, 0.6672, 0.0573], ["Ga", 0.8331, 0.9994, 0.0581], ["Ga", 0.6668, 0.1677, 0.0586], ["Ga", 0.8329, 0.5002, 0.0569], ["Ga", 0.9998, 0.8326, 0.0568], ["Ga", 0.0, 0.3339, 0.0576], ["N", 0.0, 0.5, 0.072], ["N", 0.1667, 0.8333, 0.072], ["N", 0.0, 0.0, 0.072], ["N", 0.1667, 0.3333, 0.072], ["N", 0.3333, 0.6667, 0.072], ["N", 0.3333, 0.1667, 0.072], ["N", 0.5, 0.5, 0.072], ["N", 0.6667, 0.8333, 0.072], ["N", 0.5, 0.0, 0.072], ["N", 0.6667, 0.3333, 0.072], ["N", 0.8333, 0.6667, 0.072], ["N", 0.8333, 0.1667, 0.072], ["Ga", 0.0, 0.5, 0.1156], ["Ga", 0.1667, 0.8333, 0.1156], ["Ga", 0.0, 0.0, 0.1156], ["Ga", 0.1667, 0.3333, 0.1156], ["Ga", 0.3333, 0.6667, 0.1156], ["Ga", 0.3333, 0.1667, 0.1156], ["Ga", 0.5, 0.5, 0.1156], ["Ga", 0.6667, 0.8333, 0.1156], ["Ga", 0.5, 0.0, 0.1156], ["Ga", 0.6667, 0.3333, 0.1156], ["Ga", 0.8333, 0.6667, 0.1156], ["Ga", 0.8333, 0.1667, 0.1156], ["N", 0.1667, 0.6667, 0.1298], ["N", 0.3333, 1.0, 0.1298], ["N", 0.1667, 0.1667, 0.1298], ["N", 0.3333, 0.5, 0.1298], ["N", 0.5, 0.8333, 0.1298], ["N", 0.5, 0.3333, 0.1298], ["N", 0.6667, 0.6667, 0.1298], ["N", 0.8333, 1.0, 0.1298], ["N", 0.6667, 0.1667, 0.1298], ["N", 0.8333, 0.5, 0.1298], ["N", 0.0, 0.8333, 0.1298], ["N", 1.0, 0.3333, 0.1298], ["Ga", 0.1667, 0.6667, 0.1733], ["Ga", 0.3333, 1.0, 0.1733], ["Ga", 0.1667, 0.1667, 0.1733], ["Ga", 0.3333, 0.5, 0.1733], ["Ga", 0.5, 0.8333, 0.1733], ["Ga", 0.5, 0.3333, 0.1733], ["Ga", 0.6667, 0.6667, 0.1733], ["Ga", 0.8333, 1.0, 0.1733], ["Ga", 0.6667, 0.1667, 0.1733], ["Ga", 0.8333, 0.5, 0.1733], ["Ga", 0.0, 0.8333, 0.1733], ["Ga", 1.0, 0.3333, 0.1733], ["N", 0.0, 0.5, 0.1876], ["N", 0.1667, 0.8333, 0.1876], ["N", 0.0, 0.0, 0.1876], ["N", 0.1667, 0.3333, 0.1876], ["N", 0.3333, 0.6667, 0.1876], ["N", 0.3333, 0.1667, 0.1876], ["N", 0.5, 0.5, 0.1876], ["N", 0.6667, 0.8333, 0.1876], ["N", 0.5, 0.0, 0.1876], ["N", 0.6667, 0.3333, 0.1876], ["N", 0.8333, 0.6667, 0.1876], ["N", 0.8333, 0.1667, 0.1876], ["Ga", 0.0, 0.5, 0.2311], ["Ga", 0.1667, 0.8333, 0.2311], ["Ga", 0.0, 0.0, 0.2311], ["Ga", 0.1667, 0.3333, 0.2311], ["Ga", 0.3333, 0.6667, 0.2311], ["Ga", 0.3333, 0.1667, 0.2311], ["Ga", 0.5, 0.5, 0.2311], ["Ga", 0.6667, 0.8333, 0.2311], ["Ga", 0.5, 0.0, 0.2311], ["Ga", 0.6667, 0.3333, 0.2311], ["Ga", 0.8333, 0.6667, 0.2311], ["Ga", 0.8333, 0.1667, 0.2311], ["N", 0.1667, 0.6667, 0.2454], ["N", 0.3333, 1.0, 0.2454], ["N", 0.1667, 0.1667, 0.2454], ["N", 0.3333, 0.5, 0.2454], ["N", 0.5, 0.8333, 0.2454], ["N", 0.5, 0.3333, 0.2454], ["N", 0.6667, 0.6667, 0.2454], ["N", 0.8333, 1.0, 0.2454], ["N", 0.6667, 0.1667, 0.2454], ["N", 0.8333, 0.5, 0.2454], ["N", 0.0, 0.8333, 0.2454], ["N", 1.0, 0.3333, 0.2454], ["H", 0.3333, 1.0, 0.2681], ["H", 0.1667, 0.1667, 0.2681], ["H", 0.3333, 0.5, 0.2681], ["H", 0.5, 0.8333, 0.2681], ["H", 0.6667, 0.6667, 0.2681], ["H", 0.6667, 0.1667, 0.2681], ["H", 0.8333, 0.5, 0.2681], ["H", 0.0, 0.8333, 0.2681], ["H", 1.0, 0.3333, 0.2681], ["O", 0.3867, 0.409, 0.7774], ["Sn", 0.1431, 0.5793, 0.8663], ["Sn", 0.5656, 0.5119, 0.7528], ["O", 0.3318, 0.3536, 0.7176], ["O", 0.7195, 0.9895, 0.7813], ["Lu", 0.8649, 0.0134, 0.7462], ["O", 0.8848, 0.8548, 0.7187], ["O", 0.9508, 0.9243, 0.7795], ["O", 0.2918, 0.7031, 0.8353], ["O", 0.5035, 0.0198, 0.9624], ["Sn", 0.9666, 0.3167, 0.6953], ["O", 0.2645, 0.1826, 0.8362], ["Lu", 0.9149, 0.7467, 0.7555], ["O", 0.6757, 0.8709, 0.6641], ["O", 0.8427, 0.194, 0.8436], ["O", 0.8424, 0.6811, 0.6656], ["O", 0.7858, 0.7091, 0.8914], ["O", 0.2254, 0.997, 0.7103], ["Sn", 0.1965, 0.327, 0.7542], ["O", 0.5317, 0.131, 0.7841], ["O", 0.5048, 0.9937, 0.7226], ["O", 0.4929, 0.5045, 0.9598], ["O", 0.0719, 0.2057, 0.7891], ["O", 0.4658, 0.4613, 0.8983], ["O", 0.8268, 0.316, 0.7904], ["Lu", 0.4955, 0.8139, 0.7517], ["O", 0.9689, 0.6127, 0.7796], ["Lu", 0.6837, 0.7276, 0.6956], ["O", 0.0024, 0.495, 0.9579], ["Sn", 0.8535, 0.5296, 0.6908], ["Lu", 0.6444, 0.5273, 0.8659], ["Sn", 0.2911, 0.8673, 0.8151], ["Lu", 0.327, 0.5422, 0.6956], ["O", 0.3074, 0.6458, 0.9568], ["O", 0.3528, 0.207, 0.6628], ["O", 0.5199, 0.261, 0.7308], ["O", 0.9868, 0.4838, 0.6669], ["O", 0.1835, 0.4269, 0.846], ["Lu", 0.9792, 0.313, 0.9352], ["O", 0.1465, 0.3371, 0.6683], ["O", 0.4575, 0.987, 0.8391], ["O", 0.1648, 0.8189, 0.6604], ["Sn", 0.1062, 0.0505, 0.8088], ["O", 0.2601, 0.0762, 0.9045], ["Lu", 0.5114, 0.3528, 0.6903], ["Sn", 0.3589, 0.0268, 0.9355], ["O", 0.8777, 0.4143, 0.7219], ["O", 0.4805, 0.988, 0.9074], ["O", 0.3077, 0.6451, 0.8961], ["O", 0.9651, 0.4891, 0.8393], ["Sn", 0.8192, 0.4946, 0.8095], ["O", 0.7042, 0.4193, 0.8955], ["O", 0.6699, 0.8886, 0.7209], ["Lu", 0.1121, 0.5974, 0.7481], ["Sn", 0.6531, 0.0194, 0.9351], ["Lu", 0.8107, 0.3353, 0.8752], ["O", 0.1606, 0.3184, 0.959], ["O", 0.1527, 0.285, 0.9056], ["Sn", 0.1383, 0.1235, 0.9302], ["O", 0.829, 0.1738, 0.6651], ["O", 0.1066, 0.7293, 0.8848], ["O", 0.0119, 0.6883, 0.7172], ["Lu", 0.4566, 0.2746, 0.8079], ["O", 0.9392, 0.9684, 0.8382], ["O", 0.695, 0.5417, 0.7157], ["O", 0.8099, 0.6661, 0.9568], ["O", 0.3067, 0.7061, 0.723], ["O", 0.6655, 0.8931, 0.9026], ["O", 0.0566, 0.1713, 0.7271], ["O", 0.5014, 0.6249, 0.7279], ["O", 0.309, 0.1547, 0.9593], ["Lu", 0.3397, 0.497, 0.9319], ["O", 0.7996, 0.1723, 0.9046], ["Lu", 0.7365, 0.8236, 0.8079], ["O", 0.2986, 0.8354, 0.772], ["O", 0.1769, 0.48, 0.7798], ["Lu", 0.4786, 0.8468, 0.8738], ["Lu", 0.2946, 0.3324, 0.8682], ["O", 0.4653, 0.4633, 0.8355], ["Lu", 0.149, 0.6634, 0.9309], ["O", 0.6623, 0.3507, 0.8367], ["Lu", 0.3544, 0.5492, 0.8115], ["Lu", 0.9809, 0.8185, 0.8671], ["Lu", 0.6974, 0.2612, 0.7509], ["Lu", 0.182, 0.1711, 0.6905], ["O", 0.6467, 0.3222, 0.9593], ["O", 0.6892, 0.3741, 0.6664], ["O", 0.7144, 0.6916, 0.7694], ["Lu", 0.6582, 0.0875, 0.8148], ["O", 0.8078, 0.656, 0.8313], ["O", 0.3427, 0.6933, 0.6643], ["O", 0.5057, 0.5336, 0.6679], ["O", 0.1304, 0.4342, 0.7228], ["O", 0.6526, 0.4222, 0.7783], ["Sn", 0.6632, 0.0221, 0.6908], ["Lu", 0.0047, 0.333, 0.8134], ["Lu", 0.0339, 0.8576, 0.6875], ["O", 0.0232, 0.0168, 0.6632], ["O", 0.8046, 0.1614, 0.7218], ["Lu", 0.648, 0.4768, 0.9356], ["O", 0.0136, 0.4544, 0.8988], ["O", 0.6552, 0.9054, 0.8434], ["Lu", 0.8104, 0.8313, 0.931], ["O", 0.9892, 0.9979, 0.9587], ["O", 0.1974, 0.851, 0.9551], ["O", 0.6656, 0.8631, 0.9591], ["O", 0.1264, 0.8816, 0.8253], ["O", 0.5091, 0.0096, 0.664], ["Lu", 0.8359, 0.0309, 0.8722], ["O", 0.2701, 0.113, 0.7804], ["Lu", 0.3669, 0.0542, 0.7477], ["O", 0.9751, 0.9836, 0.9004], ["O", 0.8148, 0.1572, 0.9614], ["O", 0.5101, 0.7272, 0.7931], ["Lu", 0.3274, 0.8559, 0.6893]]}, "structure_after_r2scan": {"lattice_angstrom": [[9.567, 5.524, 0.0], [-9.567, 5.524, 0.0], [0.0, 0.0, 44.947]], "sites_fractional": [["Ga", 0.0041, 0.5003, 0.6245], ["Ga", 0.1687, 0.8314, 0.6213], ["Ga", 0.0023, 0.0007, 0.6238], ["Ga", 0.1646, 0.3325, 0.6256], ["Ga", 0.3362, 0.6691, 0.624], ["Ga", 0.3383, 0.1702, 0.6228], ["Ga", 0.5019, 0.5044, 0.6265], ["Ga", 0.6687, 0.8384, 0.624], ["Ga", 0.5039, 0.0017, 0.6233], ["Ga", 0.6725, 0.3384, 0.6244], ["Ga", 0.8363, 0.6686, 0.6237], ["Ga", 0.8343, 0.1672, 0.6233], ["N", 0.168, 0.663, 0.6089], ["N", 0.3371, 0.0023, 0.6096], ["N", 0.1692, 0.1697, 0.6101], ["N", 0.3333, 0.4982, 0.6113], ["N", 0.5022, 0.8349, 0.6091], ["N", 0.5064, 0.3404, 0.6103], ["N", 0.6686, 0.6694, 0.611], ["N", 0.8367, 0.0026, 0.6096], ["N", 0.6691, 0.1705, 0.61], ["N", 0.8391, 0.5035, 0.6101], ["N", 0.0011, 0.834, 0.6092], ["N", 0.0012, 0.3333, 0.6102], ["Ga", 0.1667, 0.6653, 0.5661], ["Ga", 0.3343, 0.0006, 0.5662], ["Ga", 0.1668, 0.1675, 0.5667], ["Ga", 0.3333, 0.4993, 0.5673], ["Ga", 0.5001, 0.8333, 0.5662], ["Ga", 0.5014, 0.3352, 0.5668], ["Ga", 0.6665, 0.6668, 0.567], ["Ga", 0.8338, 0.0002, 0.5664], ["Ga", 0.6668, 0.1674, 0.5664], ["Ga", 0.8344, 0.5006, 0.5666], ["Ga", 0.9997, 0.8334, 0.5661], ["Ga", 0.0006, 0.3336, 0.5666], ["N", 0.0, 0.5, 0.5522], ["N", 0.1667, 0.8333, 0.5522], ["N", 0.0, 0.0, 0.5522], ["N", 0.1667, 0.3333, 0.5522], ["N", 0.3333, 0.6667, 0.5522], ["N", 0.3333, 0.1667, 0.5522], ["N", 0.5, 0.5, 0.5522], ["N", 0.6667, 0.8333, 0.5522], ["N", 0.5, 0.0, 0.5522], ["N", 0.6667, 0.3333, 0.5522], ["N", 0.8333, 0.6667, 0.5522], ["N", 0.8333, 0.1667, 0.5522], ["Ga", 0.0, 0.5, 0.5087], ["Ga", 0.1667, 0.8333, 0.5087], ["Ga", 0.0, 0.0, 0.5087], ["Ga", 0.1667, 0.3333, 0.5087], ["Ga", 0.3333, 0.6667, 0.5087], ["Ga", 0.3333, 0.1667, 0.5087], ["Ga", 0.5, 0.5, 0.5087], ["Ga", 0.6667, 0.8333, 0.5087], ["Ga", 0.5, 0.0, 0.5087], ["Ga", 0.6667, 0.3333, 0.5087], ["Ga", 0.8333, 0.6667, 0.5087], ["Ga", 0.8333, 0.1667, 0.5087], ["N", 0.1667, 0.6667, 0.4944], ["N", 0.3333, 1.0, 0.4944], ["N", 0.1667, 0.1667, 0.4944], ["N", 0.3333, 0.5, 0.4944], ["N", 0.5, 0.8333, 0.4944], ["N", 0.5, 0.3333, 0.4944], ["N", 0.6667, 0.6667, 0.4944], ["N", 0.8333, 1.0, 0.4944], ["N", 0.6667, 0.1667, 0.4944], ["N", 0.8333, 0.5, 0.4944], ["N", 0.0, 0.8333, 0.4944], ["N", 1.0, 0.3333, 0.4944], ["Ga", 0.1667, 0.6667, 0.4509], ["Ga", 0.3333, 1.0, 0.4509], ["Ga", 0.1667, 0.1667, 0.4509], ["Ga", 0.3333, 0.5, 0.4509], ["Ga", 0.5, 0.8333, 0.4509], ["Ga", 0.5, 0.3333, 0.4509], ["Ga", 0.6667, 0.6667, 0.4509], ["Ga", 0.8333, 1.0, 0.4509], ["Ga", 0.6667, 0.1667, 0.4509], ["Ga", 0.8333, 0.5, 0.4509], ["Ga", 0.0, 0.8333, 0.4509], ["Ga", 1.0, 0.3333, 0.4509], ["N", 0.0, 0.5, 0.4366], ["N", 0.1667, 0.8333, 0.4366], ["N", 0.0, 0.0, 0.4366], ["N", 0.1667, 0.3333, 0.4366], ["N", 0.3333, 0.6667, 0.4366], ["N", 0.3333, 0.1667, 0.4366], ["N", 0.5, 0.5, 0.4366], ["N", 0.6667, 0.8333, 0.4366], ["N", 0.5, 0.0, 0.4366], ["N", 0.6667, 0.3333, 0.4366], ["N", 0.8333, 0.6667, 0.4366], ["N", 0.8333, 0.1667, 0.4366], ["Ga", 0.0, 0.5, 0.3931], ["Ga", 0.1667, 0.8333, 0.3931], ["Ga", 0.0, 0.0, 0.3931], ["Ga", 0.1667, 0.3333, 0.3931], ["Ga", 0.3333, 0.6667, 0.3931], ["Ga", 0.3333, 0.1667, 0.3931], ["Ga", 0.5, 0.5, 0.3931], ["Ga", 0.6667, 0.8333, 0.3931], ["Ga", 0.5, 0.0, 0.3931], ["Ga", 0.6667, 0.3333, 0.3931], ["Ga", 0.8333, 0.6667, 0.3931], ["Ga", 0.8333, 0.1667, 0.3931], ["N", 0.1667, 0.6667, 0.3789], ["N", 0.3333, 1.0, 0.3789], ["N", 0.1667, 0.1667, 0.3789], ["N", 0.3333, 0.5, 0.3789], ["N", 0.5, 0.8333, 0.3789], ["N", 0.5, 0.3333, 0.3789], ["N", 0.6667, 0.6667, 0.3789], ["N", 0.8333, 1.0, 0.3789], ["N", 0.6667, 0.1667, 0.3789], ["N", 0.8333, 0.5, 0.3789], ["N", 0.0, 0.8333, 0.3789], ["N", 1.0, 0.3333, 0.3789], ["H", 0.3333, 1.0, 0.3562], ["H", 0.1667, 0.1667, 0.3562], ["H", 0.3333, 0.5, 0.3562], ["H", 0.5, 0.8333, 0.3562], ["H", 0.6667, 0.6667, 0.3562], ["H", 0.6667, 0.1667, 0.3562], ["H", 0.8333, 0.5, 0.3562], ["H", 0.0, 0.8333, 0.3562], ["H", 1.0, 0.3333, 0.3562], ["Ga", 0.9962, 0.4965, 0.9989], ["Ga", 0.1694, 0.8354, 0.9979], ["Ga", 0.9968, 0.9987, 0.0001], ["Ga", 0.1663, 0.3336, 0.0004], ["Ga", 0.3302, 0.6643, 0.9981], ["Ga", 0.33, 0.1677, 0.0005], ["Ga", 0.4995, 0.5012, 0.0008], ["Ga", 0.6637, 0.8336, 0.0009], ["Ga", 0.4995, 0.9999, 0.0036], ["Ga", 0.66, 0.3259, 0.9995], ["Ga", 0.8296, 0.6623, 0.9987], ["Ga", 0.828, 0.162, 0.0023], ["N", 0.164, 0.6668, 0.0129], ["N", 0.3308, 0.0004, 0.0143], ["N", 0.1628, 0.165, 0.0143], ["N", 0.3318, 0.5006, 0.0144], ["N", 0.495, 0.8293, 0.0146], ["N", 0.4956, 0.3323, 0.0147], ["N", 0.667, 0.6681, 0.0144], ["N", 0.8322, 0.9975, 0.0154], ["N", 0.6649, 0.1655, 0.0162], ["N", 0.8296, 0.4961, 0.0134], ["N", 0.0002, 0.8311, 0.0124], ["N", 0.9977, 0.3314, 0.0142], ["Ga", 0.1665, 0.6669, 0.0568], ["Ga", 0.3322, 0.9998, 0.0578], ["Ga", 0.1661, 0.1666, 0.0577], ["Ga", 0.3334, 0.5005, 0.0575], ["Ga", 0.499, 0.8317, 0.0579], ["Ga", 0.4995, 0.3333, 0.0577], ["Ga", 0.6671, 0.6669, 0.0576], ["Ga", 0.8334, 0.9995, 0.0582], ["Ga", 0.6668, 0.1674, 0.0587], ["Ga", 0.8329, 0.4995, 0.057], ["Ga", 0.0001, 0.8326, 0.0568], ["Ga", 0.0001, 0.3336, 0.0576], ["N", 0.0, 0.5, 0.072], ["N", 0.1667, 0.8333, 0.072], ["N", 0.0, 0.0, 0.072], ["N", 0.1667, 0.3333, 0.072], ["N", 0.3333, 0.6667, 0.072], ["N", 0.3333, 0.1667, 0.072], ["N", 0.5, 0.5, 0.072], ["N", 0.6667, 0.8333, 0.072], ["N", 0.5, 0.0, 0.072], ["N", 0.6667, 0.3333, 0.072], ["N", 0.8333, 0.6667, 0.072], ["N", 0.8333, 0.1667, 0.072], ["Ga", 0.0, 0.5, 0.1156], ["Ga", 0.1667, 0.8333, 0.1156], ["Ga", 0.0, 0.0, 0.1156], ["Ga", 0.1667, 0.3333, 0.1156], ["Ga", 0.3333, 0.6667, 0.1156], ["Ga", 0.3333, 0.1667, 0.1156], ["Ga", 0.5, 0.5, 0.1156], ["Ga", 0.6667, 0.8333, 0.1156], ["Ga", 0.5, 0.0, 0.1156], ["Ga", 0.6667, 0.3333, 0.1156], ["Ga", 0.8333, 0.6667, 0.1156], ["Ga", 0.8333, 0.1667, 0.1156], ["N", 0.1667, 0.6667, 0.1298], ["N", 0.3333, 1.0, 0.1298], ["N", 0.1667, 0.1667, 0.1298], ["N", 0.3333, 0.5, 0.1298], ["N", 0.5, 0.8333, 0.1298], ["N", 0.5, 0.3333, 0.1298], ["N", 0.6667, 0.6667, 0.1298], ["N", 0.8333, 1.0, 0.1298], ["N", 0.6667, 0.1667, 0.1298], ["N", 0.8333, 0.5, 0.1298], ["N", 0.0, 0.8333, 0.1298], ["N", 1.0, 0.3333, 0.1298], ["Ga", 0.1667, 0.6667, 0.1733], ["Ga", 0.3333, 1.0, 0.1733], ["Ga", 0.1667, 0.1667, 0.1733], ["Ga", 0.3333, 0.5, 0.1733], ["Ga", 0.5, 0.8333, 0.1733], ["Ga", 0.5, 0.3333, 0.1733], ["Ga", 0.6667, 0.6667, 0.1733], ["Ga", 0.8333, 1.0, 0.1733], ["Ga", 0.6667, 0.1667, 0.1733], ["Ga", 0.8333, 0.5, 0.1733], ["Ga", 0.0, 0.8333, 0.1733], ["Ga", 1.0, 0.3333, 0.1733], ["N", 0.0, 0.5, 0.1876], ["N", 0.1667, 0.8333, 0.1876], ["N", 0.0, 0.0, 0.1876], ["N", 0.1667, 0.3333, 0.1876], ["N", 0.3333, 0.6667, 0.1876], ["N", 0.3333, 0.1667, 0.1876], ["N", 0.5, 0.5, 0.1876], ["N", 0.6667, 0.8333, 0.1876], ["N", 0.5, 0.0, 0.1876], ["N", 0.6667, 0.3333, 0.1876], ["N", 0.8333, 0.6667, 0.1876], ["N", 0.8333, 0.1667, 0.1876], ["Ga", 0.0, 0.5, 0.2311], ["Ga", 0.1667, 0.8333, 0.2311], ["Ga", 0.0, 0.0, 0.2311], ["Ga", 0.1667, 0.3333, 0.2311], ["Ga", 0.3333, 0.6667, 0.2311], ["Ga", 0.3333, 0.1667, 0.2311], ["Ga", 0.5, 0.5, 0.2311], ["Ga", 0.6667, 0.8333, 0.2311], ["Ga", 0.5, 0.0, 0.2311], ["Ga", 0.6667, 0.3333, 0.2311], ["Ga", 0.8333, 0.6667, 0.2311], ["Ga", 0.8333, 0.1667, 0.2311], ["N", 0.1667, 0.6667, 0.2454], ["N", 0.3333, 1.0, 0.2454], ["N", 0.1667, 0.1667, 0.2454], ["N", 0.3333, 0.5, 0.2454], ["N", 0.5, 0.8333, 0.2454], ["N", 0.5, 0.3333, 0.2454], ["N", 0.6667, 0.6667, 0.2454], ["N", 0.8333, 1.0, 0.2454], ["N", 0.6667, 0.1667, 0.2454], ["N", 0.8333, 0.5, 0.2454], ["N", 0.0, 0.8333, 0.2454], ["N", 1.0, 0.3333, 0.2454], ["H", 0.3333, 1.0, 0.2681], ["H", 0.1667, 0.1667, 0.2681], ["H", 0.3333, 0.5, 0.2681], ["H", 0.5, 0.8333, 0.2681], ["H", 0.6667, 0.6667, 0.2681], ["H", 0.6667, 0.1667, 0.2681], ["H", 0.8333, 0.5, 0.2681], ["H", 0.0, 0.8333, 0.2681], ["H", 1.0, 0.3333, 0.2681], ["O", 0.3789, 0.368, 0.7786], ["Sn", 0.1418, 0.5631, 0.8663], ["Sn", 0.5576, 0.4713, 0.7533], ["O", 0.3292, 0.3383, 0.7175], ["O", 0.7166, 0.9598, 0.7817], ["Lu", 0.868, 0.9905, 0.747], ["O", 0.8802, 0.8305, 0.7203], ["O", 0.9438, 0.89, 0.7806], ["O", 0.2885, 0.6924, 0.8358], ["O", 0.5036, 0.0046, 0.9625], ["Sn", 0.9641, 0.3058, 0.6944], ["O", 0.2514, 0.1556, 0.8372], ["Lu", 0.8967, 0.7076, 0.7558], ["O", 0.6775, 0.8561, 0.6647], ["O", 0.8447, 0.1677, 0.8439], ["O", 0.8428, 0.6699, 0.666], ["O", 0.7667, 0.6688, 0.8944], ["O", 0.2284, 0.9832, 0.7111], ["Sn", 0.1945, 0.3058, 0.7546], ["O", 0.5364, 0.1042, 0.7826], ["O", 0.5124, 0.9859, 0.7232], ["O", 0.5018, 0.5077, 0.96], ["O", 0.0741, 0.1759, 0.7901], ["O", 0.4574, 0.4332, 0.8997], ["O", 0.8294, 0.2883, 0.7901], ["Lu", 0.4987, 0.7912, 0.7535], ["O", 0.968, 0.5878, 0.7803], ["Lu", 0.6805, 0.7079, 0.6966], ["O", 0.0044, 0.4865, 0.9579], ["Sn", 0.852, 0.5154, 0.6902], ["Lu", 0.635, 0.4909, 0.867], ["Sn", 0.2846, 0.8579, 0.814], ["Lu", 0.3259, 0.5262, 0.6966], ["O", 0.3145, 0.6462, 0.9572], ["O", 0.3537, 0.1942, 0.6631], ["O", 0.5148, 0.2554, 0.7336], ["O", 0.986, 0.4729, 0.6663], ["O", 0.1854, 0.4099, 0.8471], ["Lu", 0.9826, 0.2994, 0.9354], ["O", 0.143, 0.3232, 0.6685], ["O", 0.4535, 0.9773, 0.8382], ["O", 0.1664, 0.8081, 0.661], ["Sn", 0.0955, 0.0135, 0.811], ["O", 0.2694, 0.0684, 0.9034], ["Lu", 0.5108, 0.3396, 0.6905], ["Sn", 0.3679, 0.0241, 0.9356], ["O", 0.8573, 0.3828, 0.7189], ["O", 0.4831, 0.978, 0.9072], ["O", 0.3066, 0.632, 0.8965], ["O", 0.9638, 0.4628, 0.8394], ["Sn", 0.8179, 0.4665, 0.8101], ["O", 0.6952, 0.3839, 0.8965], ["O", 0.6678, 0.869, 0.7215], ["Lu", 0.1252, 0.5903, 0.7504], ["Sn", 0.6532, 0.0038, 0.9353], ["Lu", 0.8096, 0.3098, 0.8754], ["O", 0.1689, 0.331, 0.9592], ["O", 0.1297, 0.245, 0.9057], ["Sn", 0.1298, 0.0886, 0.9283], ["O", 0.8252, 0.1629, 0.6649], ["O", 0.0991, 0.7064, 0.8861], ["O", 0.0124, 0.6651, 0.718], ["Lu", 0.4554, 0.2379, 0.8115], ["O", 0.9253, 0.933, 0.8391], ["O", 0.7005, 0.5283, 0.7168], ["O", 0.8093, 0.6508, 0.9578], ["O", 0.3138, 0.6908, 0.7229], ["O", 0.6578, 0.8702, 0.9033], ["O", 0.0669, 0.142, 0.7297], ["O", 0.5014, 0.6004, 0.7299], ["O", 0.2997, 0.1392, 0.9591], ["Lu", 0.3439, 0.4924, 0.9329], ["O", 0.7996, 0.1488, 0.9048], ["Lu", 0.7293, 0.7968, 0.8087], ["O", 0.2948, 0.8032, 0.7719], ["O", 0.1794, 0.4558, 0.7804], ["Lu", 0.4706, 0.8324, 0.8733], ["Lu", 0.284, 0.3022, 0.8702], ["O", 0.4587, 0.4257, 0.8365], ["Lu", 0.1521, 0.6557, 0.9316], ["O", 0.6611, 0.3144, 0.8372], ["Lu", 0.3538, 0.5191, 0.8126], ["Lu", 0.9631, 0.7779, 0.8679], ["Lu", 0.6978, 0.2376, 0.7512], ["Lu", 0.1807, 0.1577, 0.6901], ["O", 0.6262, 0.302, 0.9602], ["O", 0.686, 0.3636, 0.6656], ["O", 0.7002, 0.6503, 0.7727], ["Lu", 0.6586, 0.0645, 0.8149], ["O", 0.8022, 0.6202, 0.8338], ["O", 0.3414, 0.6767, 0.6644], ["O", 0.5043, 0.5187, 0.6685], ["O", 0.1232, 0.414, 0.7236], ["O", 0.6523, 0.3911, 0.7801], ["Sn", 0.6673, 0.0061, 0.6913], ["Lu", 0.0058, 0.3061, 0.8142], ["Lu", 0.0353, 0.8418, 0.6898], ["O", 0.0209, 0.9985, 0.6642], ["O", 0.8182, 0.1411, 0.7217], ["Lu", 0.6461, 0.4629, 0.9352], ["O", 0.0123, 0.4333, 0.8983], ["O", 0.6482, 0.8843, 0.8438], ["Lu", 0.8, 0.8077, 0.9317], ["O", 0.9813, 0.988, 0.9585], ["O", 0.1997, 0.8465, 0.9548], ["O", 0.6671, 0.8536, 0.9602], ["O", 0.1111, 0.8449, 0.8288], ["O", 0.5124, 0.9954, 0.6645], ["Lu", 0.8302, 0.004, 0.8728], ["O", 0.2726, 0.0398, 0.789], ["Lu", 0.3697, 0.0344, 0.748], ["O", 0.9686, 0.9438, 0.9004], ["O", 0.8121, 0.1505, 0.9616], ["O", 0.5045, 0.7008, 0.7949], ["Lu", 0.3312, 0.8406, 0.6892]]}, "definitions": "The barrier for holes is the channel's valence edge less the insulator's, and that for electrons is the insulator's conduction edge less the channel's. By our own rule, the glass's valence edge passes over one filled level for every 20 anions, which in oxides usually puts it 0.2 to 0.7 eV under the highest, and with nitrogen can put it further. Its conduction edge passes over up to as many empty levels that are spread over fewer than ten atoms.", "run_times": ["r²SCAN and HSE06 on the channel's crystal (4 atoms): 11 s on 16 vCPUs (Intel Xeon).", "melt, quench and vibrations of the glass with PET-MAD, 6 runs (106 atoms): 995 to 1,423 s each on 4 vCPUs (Intel Xeon).", "r²SCAN relaxation of the glass in the DFT code, 6 runs (106 atoms): 436 to 1,672 s each on 16 vCPUs (AMD EPYC, Intel Xeon).", "levels of the glass in the DFT code, once with HSE06 and twice with dielectric-dependent PBE0, 6 runs (106 atoms): 531 to 968 s each on 16 vCPUs (AMD EPYC, Intel Xeon).", "melt and quench of the insulator on the channel with PET-MAD, 10 runs (283 atoms): 881 to 1,497 s each on 16 vCPUs (AMD EPYC).", "r²SCAN relaxation of the stack in the DFT code, 10 runs (373 atoms): 369 to 1,228 s each on 16 vCPUs (AMD EPYC, Intel Xeon)."]}